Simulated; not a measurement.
{"material": "amorphous Y₂Zr₂O₇ on Si₃Ge", "family": "amorphous insulators on silicon, germanium and other cubic channels", "design": {"channel": "Si3Ge", "host": "Zr", "guest": "Y", "share": 0.5, "nitrogen": 0}, "what": "one periodic stack of amorphous Y₂Zr₂O₇ and Si₃Ge(001), with two interfaces", "formula": "Y20Zr20Ge24O86Si64", "method": "A stack is periodic, with two abrupt interfaces on Si₃Ge(001), and has no native oxide, interlayer, hydrogen or fixed charge. The insulator has just enough extra anions to take the electrons of the faces' cut bonds. The channel is an unstrained, ordered cell of eight atoms, and not a random alloy. The insulator was melted and quenched between the faces by the learned potential PET-MAD, with every mass set to 25 u, under restraints that keep the channel whole, its back bonds free of anions, the anions apart and the film unpolarised. Then r²SCAN relaxed it for up to about eight steps at one k-point, with the channel's inner planes held, and lined up the two sides by the potentials at their atoms. The insulator's edges are medians over 6 cells of the glass alone, which PET-MAD quenched and r²SCAN relaxed. They are from PBE0 with 1/ε∞ of exact exchange, in one snapshot of PET-MAD's zero-point and 300 K vibrations. The channel's edges are HSE06's at r²SCAN's lattice, with the valence edge raised as spin–orbit coupling raises r²SCAN's. The code is our DFT code, but for the channel's lattice and spin–orbit shift and the glass's ε∞, which are VASP's.", "check_against_measurements": {"summary": "This method failed its check, against internal photoemission from one group on 12 channels and photoemission from seven groups on silicon. Between channels, a change in the insulator's conduction edge over the channel's valence edge was 0.68 eV off (root mean square), where 0.5 was allowed and predicting no change gives 0.70. A change of insulator was 0.69 eV off for electrons, against 0.64, and 0.87 for holes, against 0.92. Without silica, both were about twice as far off as predicting no change. Against internal photoemission, the conduction edges of insulators other than silica lay 0.5 eV too low on silicon, on average, and 0.5 eV too high on germanium. Barriers for holes were 0.7 eV too high on average, and Al₂O₃'s and HfO₂'s on silicon 0.9 to 2.3 eV too high. Nine of the alloy channels weren't compared, SiGe among them. The channel's gap, which the barrier for electrons subtracts, is unchecked, as are the density, the permittivity and the bonds.", "properties": {}}, "caveats": ["The potential feels no long-range field, and it sets where the ions near the interface end up, and so the interface's dipole. Melting eight pairs again in r²SCAN moved their mean barriers by up to 0.7 eV, and the standard errors leave that out.", "A stack has a gap if r²SCAN gives it over 0.3 eV at its one k-point. The others are averaged in, and the mean is unsound if they are the majority.", "By our own rule, a cell is partly crystallised if its cations' strongest Bragg peak is over half a perfect crystal's. Glassy ones have 0.15 to 0.4 of it, and some lie between.", "The hybrid's gaps of these glasses can miss those of real films by about 2 eV either way. Silica's is 9.9 eV against a measured 8.9 (Afanas'ev and Stesmans, 2000)."], "against_photoemission": "This very pair wasn't compared. In the check's Y₂O₃ on Si, the insulator's conduction edge over the channel's valence edge is 0.13 eV below the median of 2 series of measurements (whose values span 0.4 eV), and the barrier for holes is 0.14 eV below the median of 2 series of measurements (whose values span 0.8 eV). In the check's ZrO₂ on Si, the insulator's conduction edge over the channel's valence edge is 0.57 eV below the median of 3 series of measurements (whose values span 1.0 eV), and the barrier for holes is 0.30 eV above the median of 3 series of measurements (whose values span 0.6 eV). This design may miss by another amount.", "this_stack": {"electron_barrier_ev": 1.51, "hole_barrier_ev": 3.302, "r2scan_gap_at_one_k_point_ev": 1.111}, "mean_of_all_stacks": {"electron_barrier_ev": 1.617, "hole_barrier_ev": 3.195, "percent_with_a_gap": 90.0}, "partly_crystallised": false, "strongest_bragg_peak_of_the_cations": 0.319, "mean_atom_of_the_channel_faces": {"bonds_to_insulator_anions": 2.125, "bonds_to_insulator_cations": 0.0, "bonds_along_the_face": 0.0, "share_with_under_four_bonds": 0.0}, "largest_force_left_ev_angstrom": 0.143, "quench_ps": 13.8, "structure_from_learned_potential": {"lattice_angstrom": [[10.99, 0.0, 0.0], [0.0, 10.99, 0.0], [0.0, 0.0, 30.014]], "sites_fractional": [["Si", 0.0405, 0.024, 0.4701], ["Si", 0.257, 0.2334, 0.4613], ["Si", 0.9843, 0.4767, 0.4581], ["Si", 0.2863, 0.7636, 0.4604], ["Si", 0.4883, 0.9745, 0.4594], ["Si", 0.7852, 0.2667, 0.4569], ["Si", 0.5323, 0.5323, 0.4607], ["Si", 0.7429, 0.7322, 0.4611], ["Ge", 0.1355, 0.3711, 0.4156], ["Si", 0.3879, 0.1231, 0.4142], ["Ge", 0.1277, 0.8703, 0.42], ["Si", 0.391, 0.6305, 0.4119], ["Ge", 0.6284, 0.3732, 0.4166], ["Si", 0.8949, 0.1218, 0.4163], ["Ge", 0.6297, 0.8677, 0.4135], ["Si", 0.8814, 0.6252, 0.4143], ["Si", 0.0061, 0.2499, 0.3673], ["Ge", 0.2511, 0.0002, 0.3687], ["Si", 0.0021, 0.7523, 0.3688], ["Ge", 0.2561, 0.5034, 0.3681], ["Si", 0.503, 0.2522, 0.3678], ["Ge", 0.7571, 0.0024, 0.3691], ["Si", 0.5046, 0.7531, 0.3644], ["Ge", 0.7516, 0.5021, 0.3673], ["Si", 0.1236, 0.1264, 0.3204], ["Si", 0.3764, 0.3736, 0.3204], ["Si", 0.1236, 0.6264, 0.3204], ["Si", 0.3764, 0.8736, 0.3204], ["Si", 0.6236, 0.1264, 0.3204], ["Si", 0.8764, 0.3736, 0.3204], ["Si", 0.6236, 0.6264, 0.3204], ["Si", 0.8764, 0.8736, 0.3204], ["Si", 0.9986, 0.0014, 0.2756], ["Si", 0.2514, 0.2486, 0.2756], ["Si", 0.9986, 0.5014, 0.2756], ["Si", 0.2514, 0.7486, 0.2756], ["Si", 0.4986, 0.0014, 0.2756], ["Si", 0.7514, 0.2486, 0.2756], ["Si", 0.4986, 0.5014, 0.2756], ["Si", 0.7514, 0.7486, 0.2756], ["Ge", 0.1236, 0.3736, 0.2299], ["Si", 0.3764, 0.1264, 0.2299], ["Ge", 0.1236, 0.8736, 0.2299], ["Si", 0.3764, 0.6264, 0.2299], ["Ge", 0.6236, 0.3736, 0.2299], ["Si", 0.8764, 0.1264, 0.2299], ["Ge", 0.6236, 0.8736, 0.2299], ["Si", 0.8764, 0.6264, 0.2299], ["Si", 0.9986, 0.2486, 0.1831], ["Ge", 0.2514, 0.0014, 0.1831], ["Si", 0.9986, 0.7486, 0.1831], ["Ge", 0.2514, 0.5014, 0.1831], ["Si", 0.4986, 0.2486, 0.1831], ["Ge", 0.7514, 0.0014, 0.1831], ["Si", 0.4986, 0.7486, 0.1831], ["Ge", 0.7514, 0.5014, 0.1831], ["Si", 0.1236, 0.1264, 0.1373], ["Si", 0.3764, 0.3736, 0.1373], ["Si", 0.1236, 0.6264, 0.1373], ["Si", 0.3764, 0.8736, 0.1373], ["Si", 0.6236, 0.1264, 0.1373], ["Si", 0.8764, 0.3736, 0.1373], ["Si", 0.6236, 0.6264, 0.1373], ["Si", 0.8764, 0.8736, 0.1373], ["Si", 0.9936, 0.0069, 0.0917], ["Si", 0.2542, 0.2473, 0.0926], ["Si", 0.9998, 0.4987, 0.0909], ["Si", 0.2497, 0.7545, 0.0926], ["Si", 0.4922, 0.005, 0.0938], ["Si", 0.7486, 0.2602, 0.0907], ["Si", 0.5017, 0.5017, 0.0918], ["Si", 0.7515, 0.7527, 0.0926], ["Ge", 0.1316, 0.3673, 0.0448], ["Si", 0.3746, 0.1263, 0.0449], ["Ge", 0.1141, 0.8739, 0.0475], ["Si", 0.3892, 0.6442, 0.0484], ["Ge", 0.6021, 0.3604, 0.0423], ["Si", 0.8852, 0.1468, 0.0447], ["Ge", 0.6175, 0.8813, 0.0503], ["Si", 0.8785, 0.6316, 0.0466], ["Si", 0.0412, 0.228, 0.9926], ["Ge", 0.2369, 0.9981, 0.9979], ["Si", 0.0238, 0.7283, 0.0], ["Ge", 0.2558, 0.5204, 0.0065], ["Si", 0.4854, 0.1918, 0.981], ["Ge", 0.7317, 0.0293, 0.0091], ["Si", 0.5238, 0.7513, 0.9974], ["Ge", 0.7286, 0.5189, 0.0059], ["O", 0.5561, 0.5347, 0.8812], ["Zr", 0.8889, 0.1789, 0.8416], ["Zr", 0.4525, 0.106, 0.6292], ["O", 0.9935, 0.5651, 0.7837], ["Y", 0.9184, 0.9406, 0.919], ["O", 0.0906, 0.0167, 0.7311], ["O", 0.2573, 0.5911, 0.6935], ["O", 0.476, 0.6485, 0.7819], ["O", 0.1412, 0.3655, 0.5906], ["O", 0.0406, 0.5265, 0.5047], ["O", 0.4738, 0.825, 0.8588], ["O", 0.788, 0.7713, 0.7071], ["O", 0.0253, 0.6978, 0.596], ["Y", 0.879, 0.6479, 0.652], ["Y", 0.1501, 0.9671, 0.8087], ["O", 0.2099, 0.8196, 0.8599], ["Zr", 0.665, 0.1238, 0.7548], ["O", 0.7355, 0.0927, 0.8171], ["Zr", 0.4137, 0.4378, 0.8994], ["Zr", 0.0692, 0.5528, 0.7235], ["O", 0.0358, 0.3078, 0.8581], ["Zr", 0.401, 0.9522, 0.9055], ["O", 0.7381, 0.2008, 0.5018], ["O", 0.2311, 0.6203, 0.7805], ["O", 0.3056, 0.2707, 0.5115], ["O", 0.4658, 0.4529, 0.696], ["O", 0.8208, 0.1054, 0.9007], ["Y", 0.9141, 0.6974, 0.8278], ["O", 0.3513, 0.0234, 0.6829], ["O", 0.7949, 0.028, 0.5824], ["Y", 0.657, 0.9168, 0.84], ["Y", 0.645, 0.201, 0.902], ["Y", 0.5531, 0.7552, 0.6404], ["O", 0.7955, 0.5605, 0.8603], ["O", 0.6491, 0.6194, 0.4778], ["O", 0.4643, 0.5028, 0.5078], ["O", 0.9486, 0.2346, 0.5742], ["O", 0.6037, 0.9274, 0.7679], ["O", 0.548, 0.0035, 0.5067], ["Y", 0.9643, 0.3409, 0.6405], ["Zr", 0.3458, 0.7298, 0.8226], ["Y", 0.6598, 0.9023, 0.5518], ["O", 0.7808, 0.3203, 0.8619], ["O", 0.318, 0.8843, 0.7789], ["O", 0.4916, 0.3117, 0.9471], ["Zr", 0.9377, 0.8951, 0.7225], ["Zr", 0.4387, 0.9524, 0.7363], ["Y", 0.955, 0.8847, 0.5827], ["O", 0.5158, 0.3055, 0.8552], ["O", 0.2709, 0.3273, 0.8738], ["O", 0.13, 0.1162, 0.9698], ["O", 0.3078, 0.5142, 0.9499], ["O", 0.6241, 0.643, 0.9847], ["O", 0.7286, 0.75, 0.8063], ["O", 0.4132, 0.2783, 0.626], ["O", 0.3085, 0.5821, 0.8661], ["Zr", 0.1504, 0.1966, 0.8945], ["Zr", 0.7678, 0.2171, 0.5669], ["O", 0.0512, 0.5801, 0.8777], ["O", 0.6698, 0.303, 0.7602], ["Zr", 0.3751, 0.5304, 0.7453], ["O", 0.3762, 0.88, 0.4696], ["O", 0.9794, 0.8642, 0.7888], ["O", 0.0737, 0.5249, 0.6513], ["O", 0.5544, 0.037, 0.8858], ["Zr", 0.0864, 0.2148, 0.7444], ["O", 0.5818, 0.1623, 0.5828], ["Y", 0.1853, 0.6854, 0.9161], ["Zr", 0.389, 0.6411, 0.5574], ["Zr", 0.648, 0.7278, 0.7498], ["Y", 0.6605, 0.4463, 0.8202], ["O", 0.1446, 0.1367, 0.4775], ["O", 0.8842, 0.4714, 0.6947], ["O", 0.4482, 0.4962, 0.5928], ["O", 0.7837, 0.2289, 0.6435], ["O", 0.038, 0.7367, 0.6958], ["O", 0.0215, 0.2971, 0.9451], ["Zr", 0.3771, 0.2231, 0.8179], ["Zr", 0.7495, 0.0476, 0.6528], ["O", 0.8031, 0.0325, 0.7207], ["O", 0.6758, 0.3916, 0.5623], ["O", 0.6293, 0.1378, 0.9772], ["O", 0.0408, 0.0658, 0.8663], ["O", 0.494, 0.811, 0.9497], ["O", 0.2936, 0.0842, 0.8681], ["Y", 0.6746, 0.4196, 0.699], ["O", 0.4019, 0.0947, 0.9526], ["O", 0.8792, 0.5056, 0.5915], ["O", 0.5872, 0.1044, 0.6892], ["O", 0.3654, 0.7448, 0.6178], ["O", 0.7893, 0.5081, 0.9504], ["O", 0.8808, 0.3752, 0.4726], ["O", 0.2581, 0.9021, 0.9503], ["O", 0.1415, 0.3938, 0.7468], ["Y", 0.4823, 0.3295, 0.5547], ["O", 0.6733, 0.5739, 0.6415], ["O", 0.0104, 0.7754, 0.9489], ["O", 0.5649, 0.7098, 0.5645], ["O", 0.2304, 0.5846, 0.5893], ["O", 0.2092, 0.1661, 0.7914], ["O", 0.139, 0.8799, 0.6209], ["O", 0.2724, 0.0984, 0.5998], ["Y", 0.163, 0.0384, 0.6593], ["O", 0.3578, 0.3928, 0.7911], ["Zr", 0.7012, 0.5699, 0.576], ["Y", 0.9169, 0.4409, 0.8997], ["Y", 0.1608, 0.4711, 0.8239], ["O", 0.5015, 0.7926, 0.7085], ["O", 0.2725, 0.7003, 0.5088], ["Y", 0.1458, 0.1905, 0.5544], ["O", 0.9262, 0.9598, 0.6537], ["O", 0.783, 0.7564, 0.5983], ["O", 0.8125, 0.9291, 0.9758], ["O", 0.4724, 0.1197, 0.7753], ["O", 0.8004, 0.8183, 0.8842], ["O", 0.5934, 0.9434, 0.6249], ["O", 0.0202, 0.995, 0.5229], ["Y", 0.307, 0.4395, 0.6405], ["Y", 0.6867, 0.6595, 0.9102], ["O", 0.1319, 0.6251, 0.9899], ["Zr", 0.0594, 0.5272, 0.57], ["Zr", 0.1812, 0.7117, 0.6385], ["O", 0.7857, 0.8018, 0.5057], ["O", 0.0887, 0.2221, 0.6764], ["O", 0.9361, 0.2024, 0.7768], ["O", 0.6758, 0.5463, 0.7529]]}, "structure_after_r2scan": {"lattice_angstrom": [[10.99, 0.0, 0.0], [0.0, 10.99, 0.0], [0.0, 0.0, 30.014]], "sites_fractional": [["Si", 0.0267, 0.0162, 0.4659], ["Si", 0.2433, 0.2252, 0.4593], ["Si", 0.9765, 0.4726, 0.4556], ["Si", 0.2819, 0.7608, 0.4567], ["Si", 0.4822, 0.9709, 0.4567], ["Si", 0.778, 0.2625, 0.4544], ["Si", 0.5273, 0.5277, 0.4599], ["Si", 0.7388, 0.7276, 0.4606], ["Ge", 0.1307, 0.3695, 0.4148], ["Si", 0.3828, 0.1221, 0.4136], ["Ge", 0.1216, 0.865, 0.4184], ["Si", 0.3896, 0.6276, 0.4109], ["Ge", 0.6229, 0.3708, 0.4157], ["Si", 0.8878, 0.119, 0.4143], ["Ge", 0.6267, 0.8644, 0.4129], ["Si", 0.8774, 0.6238, 0.4136], ["Si", 0.0031, 0.2474, 0.3664], ["Ge", 0.2478, 0.9978, 0.3681], ["Si", 0.9985, 0.7489, 0.3674], ["Ge", 0.2542, 0.5014, 0.3674], ["Si", 0.4993, 0.2498, 0.3669], ["Ge", 0.7534, 0.9996, 0.3678], ["Si", 0.5028, 0.7507, 0.3636], ["Ge", 0.7486, 0.5005, 0.3667], ["Si", 0.1236, 0.1264, 0.3204], ["Si", 0.3764, 0.3736, 0.3204], ["Si", 0.1236, 0.6264, 0.3204], ["Si", 0.3764, 0.8736, 0.3204], ["Si", 0.6236, 0.1264, 0.3204], ["Si", 0.8764, 0.3736, 0.3204], ["Si", 0.6236, 0.6264, 0.3204], ["Si", 0.8764, 0.8736, 0.3204], ["Si", 0.9986, 0.0014, 0.2756], ["Si", 0.2514, 0.2486, 0.2756], ["Si", 0.9986, 0.5014, 0.2756], ["Si", 0.2514, 0.7486, 0.2756], ["Si", 0.4986, 0.0014, 0.2756], ["Si", 0.7514, 0.2486, 0.2756], ["Si", 0.4986, 0.5014, 0.2756], ["Si", 0.7514, 0.7486, 0.2756], ["Ge", 0.1236, 0.3736, 0.2299], ["Si", 0.3764, 0.1264, 0.2299], ["Ge", 0.1236, 0.8736, 0.2299], ["Si", 0.3764, 0.6264, 0.2299], ["Ge", 0.6236, 0.3736, 0.2299], ["Si", 0.8764, 0.1264, 0.2299], ["Ge", 0.6236, 0.8736, 0.2299], ["Si", 0.8764, 0.6264, 0.2299], ["Si", 0.9986, 0.2486, 0.1831], ["Ge", 0.2514, 0.0014, 0.1831], ["Si", 0.9986, 0.7486, 0.1831], ["Ge", 0.2514, 0.5014, 0.1831], ["Si", 0.4986, 0.2486, 0.1831], ["Ge", 0.7514, 0.0014, 0.1831], ["Si", 0.4986, 0.7486, 0.1831], ["Ge", 0.7514, 0.5014, 0.1831], ["Si", 0.1236, 0.1264, 0.1373], ["Si", 0.3764, 0.3736, 0.1373], ["Si", 0.1236, 0.6264, 0.1373], ["Si", 0.3764, 0.8736, 0.1373], ["Si", 0.6236, 0.1264, 0.1373], ["Si", 0.8764, 0.3736, 0.1373], ["Si", 0.6236, 0.6264, 0.1373], ["Si", 0.8764, 0.8736, 0.1373], ["Si", 0.9931, 0.0046, 0.0909], ["Si", 0.2511, 0.2495, 0.0923], ["Si", 0.9966, 0.4987, 0.0907], ["Si", 0.2462, 0.7555, 0.0919], ["Si", 0.4913, 0.0043, 0.0939], ["Si", 0.7457, 0.2612, 0.0904], ["Si", 0.5014, 0.5005, 0.0917], ["Si", 0.7488, 0.7526, 0.0922], ["Ge", 0.1213, 0.362, 0.0437], ["Si", 0.3668, 0.1215, 0.0463], ["Ge", 0.1098, 0.8718, 0.0446], ["Si", 0.3815, 0.6376, 0.0484], ["Ge", 0.5935, 0.3546, 0.0409], ["Si", 0.8758, 0.1396, 0.0441], ["Ge", 0.6083, 0.8744, 0.0491], ["Si", 0.8694, 0.6258, 0.0457], ["Si", 0.0263, 0.2212, 0.9921], ["Ge", 0.2366, 0.9954, 0.9936], ["Si", 0.0142, 0.721, 0.0003], ["Ge", 0.2464, 0.5137, 0.007], ["Si", 0.4643, 0.1654, 0.9792], ["Ge", 0.7203, 0.0228, 0.0081], ["Si", 0.5095, 0.7432, 0.9966], ["Ge", 0.7169, 0.5139, 0.005], ["O", 0.5259, 0.5106, 0.8786], ["Zr", 0.8592, 0.1549, 0.8388], ["Zr", 0.426, 0.0866, 0.628], ["O", 0.9663, 0.5412, 0.7813], ["Y", 0.8951, 0.9137, 0.9161], ["O", 0.0591, 0.9928, 0.7272], ["O", 0.2223, 0.567, 0.6916], ["O", 0.4511, 0.6169, 0.7797], ["O", 0.1137, 0.3456, 0.5875], ["O", 0.028, 0.5229, 0.5028], ["O", 0.4627, 0.791, 0.8582], ["O", 0.753, 0.7508, 0.7039], ["O", 0.9939, 0.6785, 0.5936], ["Y", 0.8467, 0.633, 0.6484], ["Y", 0.1264, 0.9447, 0.8084], ["O", 0.2101, 0.8062, 0.8629], ["Zr", 0.6294, 0.104, 0.7503], ["O", 0.7079, 0.0762, 0.8097], ["Zr", 0.3847, 0.4141, 0.8982], ["Zr", 0.0311, 0.5268, 0.7195], ["O", 0.0055, 0.2859, 0.8562], ["Zr", 0.3683, 0.9192, 0.9008], ["O", 0.727, 0.1948, 0.4984], ["O", 0.2078, 0.6005, 0.7812], ["O", 0.2868, 0.2589, 0.5104], ["O", 0.4384, 0.4392, 0.6938], ["O", 0.7717, 0.0548, 0.8891], ["Y", 0.8842, 0.6738, 0.8254], ["O", 0.3223, 0.9985, 0.6808], ["O", 0.7677, 0.0058, 0.5792], ["Y", 0.6397, 0.9041, 0.8399], ["Y", 0.6106, 0.1759, 0.8975], ["Y", 0.5224, 0.7329, 0.6394], ["O", 0.7638, 0.536, 0.856], ["O", 0.6439, 0.6149, 0.478], ["O", 0.457, 0.4924, 0.5062], ["O", 0.9226, 0.2129, 0.5717], ["O", 0.571, 0.9077, 0.7664], ["O", 0.5403, 0.9962, 0.5046], ["Y", 0.9361, 0.3175, 0.6374], ["Zr", 0.3283, 0.7012, 0.8222], ["Y", 0.6323, 0.8781, 0.5501], ["O", 0.752, 0.2934, 0.8616], ["O", 0.2903, 0.8568, 0.7787], ["O", 0.4595, 0.2802, 0.9433], ["Zr", 0.9073, 0.8747, 0.7204], ["Zr", 0.4056, 0.9288, 0.7355], ["Y", 0.926, 0.8634, 0.5759], ["O", 0.4866, 0.2855, 0.8513], ["O", 0.2415, 0.306, 0.8724], ["O", 0.1248, 0.1185, 0.9679], ["O", 0.2909, 0.4986, 0.9494], ["O", 0.6123, 0.6385, 0.983], ["O", 0.706, 0.7393, 0.803], ["O", 0.3832, 0.2584, 0.625], ["O", 0.2803, 0.5572, 0.8646], ["Zr", 0.1201, 0.1769, 0.8939], ["Zr", 0.7412, 0.1941, 0.5641], ["O", 0.0234, 0.5619, 0.8752], ["O", 0.6383, 0.2836, 0.7561], ["Zr", 0.3391, 0.5045, 0.7434], ["O", 0.3672, 0.8796, 0.4665], ["O", 0.9552, 0.8427, 0.7875], ["O", 0.0441, 0.5033, 0.6464], ["O", 0.5056, 0.0244, 0.8751], ["Zr", 0.0601, 0.191, 0.7416], ["O", 0.5543, 0.1428, 0.5813], ["Y", 0.1611, 0.6624, 0.9154], ["Zr", 0.3609, 0.6228, 0.555], ["Zr", 0.6181, 0.7092, 0.7487], ["Y", 0.6297, 0.4241, 0.8174], ["O", 0.1307, 0.1281, 0.4737], ["O", 0.8585, 0.4535, 0.6919], ["O", 0.4169, 0.4753, 0.5903], ["O", 0.759, 0.2048, 0.6403], ["O", 0.0049, 0.7139, 0.6934], ["O", 0.9893, 0.2805, 0.9438], ["Zr", 0.3482, 0.196, 0.8171], ["Zr", 0.7216, 0.024, 0.6495], ["O", 0.7719, 0.0104, 0.7175], ["O", 0.6489, 0.3692, 0.5609], ["O", 0.6101, 0.1191, 0.9728], ["O", 0.0091, 0.0446, 0.866], ["O", 0.4702, 0.7964, 0.9483], ["O", 0.258, 0.0647, 0.8657], ["Y", 0.6449, 0.4046, 0.6971], ["O", 0.3812, 0.0585, 0.9534], ["O", 0.8476, 0.4866, 0.5881], ["O", 0.5575, 0.0864, 0.6844], ["O", 0.3357, 0.7214, 0.6168], ["O", 0.7654, 0.4961, 0.9477], ["O", 0.8736, 0.3706, 0.47], ["O", 0.2299, 0.8889, 0.9471], ["O", 0.1117, 0.372, 0.7432], ["Y", 0.4559, 0.3096, 0.5535], ["O", 0.6431, 0.5541, 0.6392], ["O", 0.9919, 0.7564, 0.9479], ["O", 0.5342, 0.6921, 0.563], ["O", 0.1996, 0.568, 0.5852], ["O", 0.1826, 0.1378, 0.7874], ["O", 0.1105, 0.8588, 0.617], ["O", 0.2455, 0.0781, 0.5975], ["Y", 0.1361, 0.0157, 0.6561], ["O", 0.3228, 0.3647, 0.7883], ["Zr", 0.6698, 0.5474, 0.5735], ["Y", 0.8867, 0.4214, 0.8976], ["Y", 0.1307, 0.4498, 0.8219], ["O", 0.4701, 0.7708, 0.7073], ["O", 0.2626, 0.6955, 0.5046], ["Y", 0.1212, 0.1698, 0.5514], ["O", 0.8931, 0.9293, 0.6505], ["O", 0.7527, 0.7336, 0.5939], ["O", 0.7987, 0.9239, 0.9736], ["O", 0.4392, 0.1006, 0.7707], ["O", 0.7763, 0.7888, 0.8829], ["O", 0.5656, 0.9204, 0.6221], ["O", 0.0041, 0.9864, 0.5189], ["Y", 0.2747, 0.4196, 0.6373], ["Y", 0.654, 0.6388, 0.9073], ["O", 0.1238, 0.6191, 0.9896], ["Zr", 0.0285, 0.5069, 0.5681], ["Zr", 0.1496, 0.6912, 0.636], ["O", 0.7809, 0.7988, 0.5054], ["O", 0.0603, 0.1996, 0.6733], ["O", 0.9115, 0.1814, 0.7749], ["O", 0.6555, 0.5286, 0.7513]]}, "definitions": "The barrier for holes is the channel's valence edge less the insulator's, and that for electrons is the insulator's conduction edge less the channel's. By our own rule, the glass's valence edge passes over one filled level for every 20 anions, which in oxides usually puts it 0.2 to 0.7 eV under the highest, and with nitrogen can put it further. Its conduction edge passes over up to as many empty levels that are spread over fewer than ten atoms.", "run_times": ["r²SCAN and HSE06 on the channel's crystal in our DFT code (8 atoms): 120 s on 16 vCPUs (Intel Xeon).", "melt, quench and vibrations of the glass with PET-MAD, 6 runs (99 atoms): 1,968 to 2,516 s each on 4 vCPUs (AMD EPYC).", "r²SCAN relaxation of the glass in our DFT code, 6 runs (99 atoms): 97 to 996 s each on 16 vCPUs (AMD EPYC, Intel Xeon).", "levels of the glass in our DFT code, once with HSE06 and twice with dielectric-dependent PBE0, 6 runs (99 atoms): 216 to 471 s each on 16 vCPUs (AMD EPYC, Intel Xeon).", "melt and quench of the insulator on the channel with PET-MAD, 10 runs (214 atoms): 578 to 1,156 s each on 16 vCPUs (AMD EPYC, Intel Xeon).", "r²SCAN relaxation of the stack in our DFT code, 10 runs (214 atoms): 105 to 393 s each on 16 vCPUs (AMD EPYC, Intel Xeon)."]}